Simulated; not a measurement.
{"property": "core-level binding energies and their shifts (XPS)", "surface": "bare CoSi₂(111), ending in a Si–Co–Si trilayer", "species": "MgCp2 (bis(cyclopentadienyl)magnesium), adsorbed whole. Its Mg is bonded to 1 Co and 1 Si of the surface; 1 of its H is bonded to 1 Co of the surface; 1 of its C is bonded to 1 Co and 1 Si of the surface; 1 of its C is bonded to 1 Si of the surface. Within the adsorbate 3 Mg–C bonds opened.", "structure_from": "r²SCAN+rVV10 in our DFT code relaxed it, after a search with a learned potential. It's the lowest structure found in which the adsorbate stays whole, and its reactions, which may lead lower, weren't searched for. In that functional it lies at -1.40 eV from the clean slab and the free adsorbate.", "series": ["Core levels after adsorption of the compounds MCp2 on bare CoSi₂(111), ending in a Si–Co–Si trilayer, changing the central atom M", "Core levels after adsorption of MgCp2 on bare silicides and aluminides, changing the compound"], "slab": "The slab was cut from the bulk crystal, with 3 Si–Co–Si trilayers. The lowest is held at the bulk's places. Here its cell has 54 Si, 27 Co, Mg, 10 C and 10 H in all, on 1.10 nm², which makes 0.91 of the added species per nm².", "definition": "A binding energy is the energy that takes one electron out of that atom's core shell, with the other electrons relaxed and the nuclei held, as in the main line of an X-ray photoelectron spectrum (XPS). It counts from the Fermi level. For a shift from a gas, the clean face's work function is added. A shift is this line less the other, so that a positive one is a higher binding energy. Its initial-state part is the change in the depth of the shell's Kohn–Sham level without a hole, and its final-state part is the rest, which is negative where the hole is better screened. Satellites, multiplets and vibrations are left out.", "method": "Plane-wave PAW DFT in VASP 6.6.1, in r²SCAN, RPBE and PBEsol, all on that one structure, with a cutoff of 450 eV, real-space projectors, Gaussian smearing of 0.15 eV, a shifted 3×3 mesh, and the Coulomb kernel cut off across the vacuum. The PAW files are Si_GW, Co, Mg_GW, C and H. Each energy is the difference of two self-consistent total energies, with and without the hole (ΔSCF). The hole is spherical and has no spin, and the rest of the core is frozen. The runs have no spin. The electron goes to the Fermi level. Our own classical correction, for a charge and its mirror image with the calculated dipole, takes out the repulsion of the hole's periodic images. Charges are Bader's, from critic2, and count the hole's own. They're only a rough guide to a shift, since a hole makes its atom's basin swell, and the border between two atoms of one element moves easily. So a species' gain of Bader electrons overstates what the hole draws from the slab, most of all where its atom is bonded to the surface. A bond here is a distance within about 0.4 Å of the sum of two covalent radii.", "scale": "The calculation gives only differences, so each functional is made to match one measured line of each element, which no shift depends on: Mg 2p3/2 at 49.5 eV from the Fermi level in magnesium (as given by the X-Ray Data Booklet); C 1s at 290.84 eV in CH4 gas (as given by Wang and Chong, 2025); Co 2p3/2 at 778.06 eV from the Fermi level in CoTe₂ (as given by Shelke et al., 2025); Si 2p3/2 at 107.1 eV in SiH4 gas (our estimate from the 107.3 eV that Ozaki et al., 2016 give for Si 2p, which we take for the doublet's centre).", "known_errors": "Our lab check was on faces of metals, clean and with atoms or small molecules. r²SCAN missed 19 measured shifts of the substrate's own top atoms by 0.07 eV on average, or 20% of their mean size (RPBE by 0.06 eV and PBEsol by 0.06 eV), and by 0.1 at most, and had the right sign in 15 of the 15 of 0.2 eV or more. It missed 34 binding energies by 0.20 eV on average, or 0.05% (RPBE by 0.26 eV and PBEsol by 0.27 eV), and by 0.7 at most. In a change of those from one species or surface to another it missed by 0.29 eV, or 23% of the changes' mean size. That met our own marks. It had no case like this one, with such a species on this sort of substrate, so these values' errors may be larger. The scale of Mg and Co is set in a metallic crystal, and carries over to other materials less well. On such scales r²SCAN's binding energies of gases were off from measurements by -0.1 to +0.1 eV for Sn, -1.2 to -0.3 eV for Ti, -1.1 to -0.3 eV for Cr, +0.3 to +0.4 eV for Fe and +0.2 to +0.9 eV for Co (at most 0.3%), and no other element was tested. A distance between such a line and another element's has that error too, and shifts between like compounds should be surer. On the molecules by which we chose the PAW files, r²SCAN's shifts differed on average from those of all-electron PySCF, whose whole core relaxes, by 0.29 eV for Mg (12%; 4 molecules; 0.07 eV in the final-state part alone), 0.05 eV for C (1%; 10 molecules; 0.03 eV in the final-state part alone), 0.04 eV for Co (5%; 2 molecules; 0.17 eV in the final-state part alone) and 0.18 eV for Si (7%; 6 molecules; 0.11 eV in the final-state part alone). In tests on Al, Cu or Ru, a line moved by 0.02 eV on average and 0.07 at most with the holes twice as far apart, at the same coverage (6 holes, in PBEsol); by 0.01 eV on average and 0.02 at most with a finer k-mesh (6 holes, in PBEsol); by 0.04 eV on average and 0.14 at most with a cutoff of 600 eV and exact projectors (6 holes, in r²SCAN). At the top of a tall species the holes' distance moved one by 0.11 eV. No thicker slab of a metal was tested. No shift of a surface species from a free molecule was checked against measurements, and such a one also has the error of the face's vacuum level. The lines are for this coverage, and include the field of the species in the other cells. In three PBEsol tests outside metals, a quarter of the coverage moved a line by 0.14 to 0.37 eV, or 14 to 27% of the species' change to the vacuum level. A line also depends on its structure: bonds 0.02 Å shorter moved one molecule's Hf 4f by 0.22 eV.", "doubts_on_the_structure": ["It counts as whole, but has 4 Mg–C bonds stretched by over 18%, and so has gone part of the way to a reaction."], "substrate": {"about": "Its own lines are of a hole in a supercell of 81 atoms of the bulk crystal, at the slab's calculated lattice. The scales' crystals have lattices of their own, so even a pure metal's line can differ a little from the one that sets its scale.", "binding_energy_eV": {"Co 2p3/2": {"r²SCAN": 778.54, "RPBE": 778.61, "PBEsol": 778.59}, "Si 2p3/2": {"r²SCAN": 99.39, "RPBE": 99.5, "PBEsol": 99.58}}, "clean_face's_work_function_eV": {"r²SCAN": 5.29, "RPBE": 5.06, "PBEsol": 5.2}, "work_function_with_the_species_in_r²SCAN_eV": 3.77}, "lines": [{"line": "Mg 2p3/2", "atom": "Mg1", "which_is": "Mg in MgCp2, bonded to 3 C, and to Co and Si of the surface", "atoms_like_it_with_itself": 1, "bond_lengths_ang": {"C": [2.37, 2.4, 2.43], "surface Co": [2.52], "surface Si": [2.86]}, "height_over_the_clean_face's_outermost_heavy_atom_ang": 1.9, "binding_energy_eV": {"r²SCAN": 50.55, "RPBE": 50.51, "PBEsol": 50.39}, "shifts": [{"from": "free MgCp2's Mg bonded to 10 C", "eV": {"r²SCAN": -0.82, "RPBE": -0.96, "PBEsol": -0.91}, "initial-state_part_in_r²SCAN_eV": 1.77, "final-state_part_in_r²SCAN_eV": -2.59}], "in_r²SCAN": {"bader_charge_without_and_with_the_hole_e": [1.57, 1.45], "species'_gain_of_bader_electrons_with_the_hole": 1.06, "correction_for_the_hole's_images_already_included_eV": -0.01}}, {"line": "C 1s", "atom": "C2", "which_is": "C in MgCp2, bonded to H and 2 C, and to Si and Co of the surface", "atoms_like_it_with_itself": 1, "bond_lengths_ang": {"H": [1.18], "C": [1.47, 1.47], "surface Si": [2.08], "surface Co": [2.2]}, "height_over_the_clean_face's_outermost_heavy_atom_ang": 1.6, "binding_energy_eV": {"r²SCAN": 284.54, "RPBE": 284.57, "PBEsol": 284.68}, "shifts": [{"from": "free MgCp2's C bonded to H, 2 C and Mg", "eV": {"r²SCAN": -0.14, "RPBE": -0.27, "PBEsol": -0.2}, "initial-state_part_in_r²SCAN_eV": 2.52, "final-state_part_in_r²SCAN_eV": -2.66}], "in_r²SCAN": {"bader_charge_without_and_with_the_hole_e": [-0.59, -1.32], "species'_gain_of_bader_electrons_with_the_hole": 0.63, "correction_for_the_hole's_images_already_included_eV": -0.01}}, {"line": "C 1s", "atom": "C3", "which_is": "C in MgCp2, bonded to H and 2 C, and to Si of the surface", "atoms_like_it_with_itself": 1, "bond_lengths_ang": {"H": [1.09], "C": [1.45, 1.45], "surface Si": [2.15]}, "height_over_the_clean_face's_outermost_heavy_atom_ang": 2.1, "binding_energy_eV": {"r²SCAN": 284.35, "RPBE": 284.37, "PBEsol": 284.46}, "shifts": [{"from": "free MgCp2's C bonded to H, 2 C and Mg", "eV": {"r²SCAN": -0.33, "RPBE": -0.47, "PBEsol": -0.42}, "initial-state_part_in_r²SCAN_eV": 2.03, "final-state_part_in_r²SCAN_eV": -2.36}], "in_r²SCAN": {"bader_charge_without_and_with_the_hole_e": [-0.4, -1.32], "species'_gain_of_bader_electrons_with_the_hole": 0.56, "correction_for_the_hole's_images_already_included_eV": -0.02}}, {"line": "C 1s", "atom": "C4", "which_is": "C in MgCp2, bonded to H, 2 C and Mg", "atoms_like_it_with_itself": 3, "bond_lengths_ang": {"H": [1.08], "C": [1.38, 1.45], "Mg": [2.4]}, "height_over_the_clean_face's_outermost_heavy_atom_ang": 3.8, "binding_energy_eV": {"r²SCAN": 284.57, "RPBE": 284.53, "PBEsol": 284.63}, "shifts": [{"from": "free MgCp2's C bonded to H, 2 C and Mg", "eV": {"r²SCAN": -0.11, "RPBE": -0.3, "PBEsol": -0.25}, "initial-state_part_in_r²SCAN_eV": 2.08, "final-state_part_in_r²SCAN_eV": -2.19}], "in_r²SCAN": {"bader_charge_without_and_with_the_hole_e": [-0.12, -1.32], "species'_gain_of_bader_electrons_with_the_hole": 0.65, "range_of_the_like_atoms'_initial-state_shifts_from_this_one_eV": [-0.22, 0.05], "correction_for_the_hole's_images_already_included_eV": -0.04}}, {"line": "C 1s", "atom": "C5", "which_is": "C in MgCp2, bonded to H and 2 C", "atoms_like_it_with_itself": 5, "bond_lengths_ang": {"H": [1.08], "C": [1.38, 1.45]}, "height_over_the_clean_face's_outermost_heavy_atom_ang": 2.8, "binding_energy_eV": {"r²SCAN": 284.1, "RPBE": 284.07, "PBEsol": 284.18}, "shifts": [{"from": "free MgCp2's C bonded to H, 2 C and Mg", "eV": {"r²SCAN": -0.58, "RPBE": -0.76, "PBEsol": -0.7}, "initial-state_part_in_r²SCAN_eV": 2.01, "final-state_part_in_r²SCAN_eV": -2.59}], "in_r²SCAN": {"bader_charge_without_and_with_the_hole_e": [-0.14, -1.26], "species'_gain_of_bader_electrons_with_the_hole": 0.7, "range_of_the_like_atoms'_initial-state_shifts_from_this_one_eV": [-0.39, 0.12], "correction_for_the_hole's_images_already_included_eV": -0.01}}, {"line": "Co 2p3/2", "atom": "Co6", "which_is": "surface Co bonded to H and 7 Si, and to C of the species", "atoms_like_it_with_itself": 1, "bond_lengths_ang": {"H": [1.72], "Si": "2.26 to 2.47", "species C": [2.2]}, "height_over_the_clean_face's_outermost_heavy_atom_ang": -0.4, "binding_energy_eV": {"r²SCAN": 778.44, "RPBE": 778.49, "PBEsol": 778.51}, "shifts": [{"from": "the substrate's own line", "eV": {"r²SCAN": -0.1, "RPBE": -0.11, "PBEsol": -0.09}, "initial-state_part_in_r²SCAN_eV": 0.07, "final-state_part_in_r²SCAN_eV": -0.17}], "in_r²SCAN": {"bader_charge_without_and_with_the_hole_e": [-0.75, -0.51], "correction_for_the_hole's_images_already_included_eV": 0.0}}, {"line": "Si 2p3/2", "atom": "Si7", "which_is": "surface Si bonded to 3 Co and 2 Si, and to C and Mg of the species", "atoms_like_it_with_itself": 1, "bond_lengths_ang": {"Co": [2.23, 2.24, 2.26], "Si": [2.6, 2.61], "species C": [2.08], "species Mg": [2.86]}, "height_over_the_clean_face's_outermost_heavy_atom_ang": 0.0, "binding_energy_eV": {"r²SCAN": 99.26, "RPBE": 99.37, "PBEsol": 99.47}, "shifts": [{"from": "the substrate's own line", "eV": {"r²SCAN": -0.13, "RPBE": -0.13, "PBEsol": -0.11}, "initial-state_part_in_r²SCAN_eV": -0.06, "final-state_part_in_r²SCAN_eV": -0.07}], "in_r²SCAN": {"bader_charge_without_and_with_the_hole_e": [0.77, -0.23], "correction_for_the_hole's_images_already_included_eV": 0.0}}, {"line": "Co 2p3/2", "atom": "Co8", "which_is": "surface Co bonded to 7 Si, and to Mg of the species", "atoms_like_it_with_itself": 1, "bond_lengths_ang": {"Si": "2.24 to 2.36", "species Mg": [2.52]}, "height_over_the_clean_face's_outermost_heavy_atom_ang": -0.6, "binding_energy_eV": {"r²SCAN": 778.53, "RPBE": 778.58, "PBEsol": 778.57}, "shifts": [{"from": "the substrate's own line", "eV": {"r²SCAN": -0.01, "RPBE": -0.03, "PBEsol": -0.03}, "initial-state_part_in_r²SCAN_eV": 0.07, "final-state_part_in_r²SCAN_eV": -0.08}], "in_r²SCAN": {"bader_charge_without_and_with_the_hole_e": [-1.3, -1.0], "correction_for_the_hole's_images_already_included_eV": 0.0}}, {"line": "Si 2p3/2", "atom": "Si9", "which_is": "surface Si bonded to 3 Co and Si, and to C of the species", "atoms_like_it_with_itself": 1, "bond_lengths_ang": {"Co": [2.27, 2.29, 2.29], "Si": [2.57], "species C": [2.15]}, "height_over_the_clean_face's_outermost_heavy_atom_ang": 0.0, "binding_energy_eV": {"r²SCAN": 99.27, "RPBE": 99.38, "PBEsol": 99.49}, "shifts": [{"from": "the substrate's own line", "eV": {"r²SCAN": -0.12, "RPBE": -0.11, "PBEsol": -0.09}, "initial-state_part_in_r²SCAN_eV": -0.03, "final-state_part_in_r²SCAN_eV": -0.09}], "in_r²SCAN": {"bader_charge_without_and_with_the_hole_e": [0.71, -0.23], "correction_for_the_hole's_images_already_included_eV": 0.0}}], "agreement_of_the_functionals": {"shifts_whose_sign_they_agree_on": 6, "shifts_whose_sign_they_disagree_on": 0, "other_shifts_within_0.1_eV_of_zero_in_one_or_more": 3, "their_mean_span": "0.10 eV, or 38% of the shifts' mean size"}, "clean_face's_top_atoms'_binding_energies_in_r²SCAN_eV": ["Si bonded to 3 Co and 3 Si, 0.0 Å deep: 98.54", "Co bonded to 7 Si, 0.7 Å deep: 778.24", "Si bonded to 4 Co and 3 Si, 1.4 Å deep: 99.23", "Si bonded to 4 Co, 2.9 Å deep: 99.33"], "structure": {"about": "In Å, with z along the outward normal. The atoms with lines are numbered, and the rest of the species and the slab's nearest atoms follow.", "cell_ang": [[11.259, 0.0, 0.0], [-5.629, 9.75, 0.0], [0.0, 0.0, 23.0]], "atoms": ["Mg1 0.00 0.00 0.00", "C2 1.19 2.76 -0.32", "C3 -2.36 -1.53 0.14", "C4 -1.54 -0.20 1.83", "C5 -2.53 -0.29 0.87", "Co6 1.93 3.22 -2.34", "Si7 -0.01 2.13 -1.91", "Co8 -0.01 -0.02 -2.52", "Si9 -1.89 -1.15 -1.93", "C -0.73 -1.41 1.76", "C -1.24 -2.22 0.77", "H 0.10 -1.65 2.41", "H -0.88 -3.19 0.48", "H -3.23 -2.10 -0.19", "H -3.29 0.44 0.66", "H -1.41 0.60 2.53", "C 1.04 1.73 1.74", "C 1.69 1.66 0.52", "C 0.23 3.47 0.52", "C 0.12 2.83 1.73", "H 1.23 1.08 2.59", "H 2.52 1.03 0.26", "H 2.07 3.46 -0.65", "H -0.32 4.34 0.20", "H -0.54 3.11 2.54", "Co -1.83 3.21 -2.63", "Si 1.95 5.48 -2.05", "Co -3.74 -0.03 -2.69", "Co -1.82 -3.29 -2.75", "Si 1.91 -1.13 -1.95", "Si 3.91 2.10 -2.00", "Si -1.87 1.04 -3.42", "Si 0.06 -2.17 -3.39", "Si 1.87 1.06 -3.35", "Si 0.03 -0.03 -4.87", "Si 3.77 4.27 -3.39", "Si 0.05 4.29 -3.36", "Si 1.91 3.21 -4.81", "Si -3.72 -2.18 -3.42", "Si -1.86 5.40 -1.98", "Si 0.06 -4.37 -2.04", "Si 5.64 -1.10 -1.97", "Si -3.72 2.14 -2.01", "Co 3.76 -0.02 -2.60", "Co 0.05 6.47 -2.60"]}, "run_times": ["the ground state of a slab in VASP, in PBEsol and then RPBE and then r²SCAN (102 atoms): 1,458 s on 16 vCPUs (AMD EPYC).", "a core hole of a slab in VASP, in PBEsol and then RPBE and then r²SCAN, 9 runs (102 atoms): 1,096 to 2,607 s each on 16 vCPUs (AMD EPYC, Intel Xeon)."]}